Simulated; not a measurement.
{"formula": "CuSO4", "space_group": "Pban", "property": "magnetic ground state among collinear orders", "method": {"name": "r²SCAN+rVV10", "program": "dft", "known_error": "On insulators without a U in our tests, it told rightly whether a magnet has a net moment or is an antiferromagnet in 124 of 135, missed measured ordered moments by 0.4 μB on average, and gave an order to 9 of 22 that really have none. Its competing phases and elements may have used any of our builds. Put on one zero, their energies agreed within 0.13 meV per atom in nine of ten, but about one magnetic run in fifty ended in another state."}, "notes": ["The moments are spins alone, and a site's is that within a sphere whose radius is about 0.4 of its atom's shortest bond.", "Without a U, the gap in r²SCAN+rVV10 of a compound with moments on an open d shell can be several times too narrow."], "caution": "Some of these results are doubtful; see the notes after them.", "values": {"magnetic_order": "antiferromagnetic", "kind_of_order_is_decided_in_this_method": true, "net_moment_μB_per_formula_unit": 0.0, "site_moments_μB": {"Cu": [0.67, -0.67], "O": [0.05, -0.05]}, "list_of_orders": [{"order": "the ground state's order (spins opposed in all of the Cu–Cu pairs at 4.18 Å, none at 4.24 Å and all at 4.41 Å)", "energy_meV_per_magnetic_atom": -14.2}, {"order": "spins opposed in none of the Cu–Cu pairs at 4.18 Å, all at 4.24 Å and half at 4.41 Å", "energy_meV_per_magnetic_atom": -14.1}, {"order": "spins opposed in all of the Cu–Cu pairs at 4.18 Å, none at 4.24 Å and half at 4.41 Å", "energy_meV_per_magnetic_atom": -14.1}, {"order": "spins opposed in all of the Cu–Cu pairs at 4.18 Å, none at 4.24 Å and none at 4.41 Å", "energy_meV_per_magnetic_atom": -13.9}, {"order": "parallel spins", "energy_meV_per_magnetic_atom": 0}]}, "structure": {"origin_choice": 2, "cell": {"a": 4.244, "b": 7.74, "c": 4.18}, "sites": [["Cu", "2a", 0.25, 0.25, 0], ["S", "2c", 0.75, 0.25, 0.5], ["O", "8m", 0.0477, 0.6407, 0.2938]], "relaxed_in": "r²SCAN+rVV10", "starting_structure": "a calculated one from the Alexandria database"}, "ground_state": {"method": "r²SCAN+rVV10", "program": "dft", "energy_above_hull_meV_per_atom": 86}, "notes_on_the_results": {"notes": ["By their coarse meshes of k-points, the list's energies can be several meV off.", "The crystal lies 86 meV per atom above another structure of this formula, a measured one (COD 9009830) in space group Pnma.", "Spins are opposed in all of the Cu–Cu pairs at 4.18 Å and in none at 4.24 Å.", "This is the lowest state found from 14 collinear starts. The list's distances and energies, per Cu, are from rougher runs with fewer k-points, on the structure relaxed from parallel spins. With the two compared states relaxed and with the full k-points, this state lies 14.3 meV per Cu below parallel spins. The list leaves out further states, from −1.0 up."]}}